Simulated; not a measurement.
{"formula": "MoS2", "space_group": "P6_3/mmc", "property": "point defect", "of": {"defect": "F on S's site"}, "method": {"name": "r²SCAN+rVV10 supercell at one k-point, searched from several starting structures in PBEsol, corrected for its size, and set against HSE06's band edges, with the energies of the states that are stable or nearly so from a larger supercell of 114 atoms", "program": "VASP 6.6.1, with our DFT code for the band edges and the permittivity, and pydefect 0.10.1 for the correction", "known_error": "Twenty donors' levels were 0.15 eV from measured ones on average, but the seven deeper than 0.1 eV were 0.4 off and the worst 1.4; formation energies were 0.5 eV off for Schottky and Frenkel pairs, nearly all in halides, and a like calculation of neutral oxygen vacancies was 0.8 eV off; those tests had no larger supercell."}, "notes": ["Charges from +1 to −1 were calculated, in a supercell of 54 atoms whose images lie 9.5 Å apart. There, at one mean-value k-point, away from Γ, VASP relaxed eight defect structures with PBEsol, and then, with r²SCAN+rVV10, the best at each charge that the defect held. A relaxation stops, often at its first step in the second functional, once it is predicted to gain under 4 meV more in the first or 8 meV in the second, and that gain is counted. One that runs out of steps may have up to 50 meV left. The size correction (after Kumagai and Oba) uses a static permittivity of 5.8 to 14.8 by axis.", "F₂ is taken as no richer than at 1000 K and 1 bar, and all else is at 0 K."], "caution": "Some of these results are doubtful; see the notes after them.", "values": {"host_band_gap_eV": 1.47, "stable_charges": [1, 0, -1], "transition_levels": [{"charges": "+1/0", "above_valence_band_eV": 0.73, "below_conduction_band_eV": 0.74}, {"charges": "0/-1", "above_valence_band_eV": 1.36, "below_conduction_band_eV": 0.11}], "formation_energy_with_fermi_level_at_valence_band_top_eV": {"+1": 0.67, "0": 1.4, "-1": 2.77}, "formation_energy_with_fermi_level_in_mid_gap_eV": 1.4, "growth_for_these_energies": {"favours_the_defect": "most", "chemical_potentials_from_elements_at_0_K_eV": {"F": -3.47, "S": -1.49}, "in_equilibrium_with": ["elemental Mo", "solid MoF₃ from the Materials Project"]}, "unpaired_electrons": {"+1": 0, "0": 1, "-1": 0}, "capture_of_a_carrier": {"charge_before": 1, "captures": "electron", "zero_phonon_line_eV": 0.74, "relaxation_energy_eV": 0.29, "mean_phonon_energy_meV": 28, "huang_rhys_factor": 10.5, "classical_barrier_to_nonradiative_capture_eV": 0.18, "emission_peak_if_radiative_eV": 0.45, "emission_width_at_300_K_eV": 0.3}}, "structure": {"cell": {"a": 3.173, "c": 12.435}, "sites": [["Mo", "2c", "1/3", "2/3", 0.25], ["S", "4f", "1/3", "2/3", 0.6249]], "relaxed_in": "r²SCAN+rVV10", "starting_structure": "a measured one from the Crystallography Open Database"}, "ground_state": {"method": "r²SCAN+rVV10", "program": "our DFT code", "energy_above_hull_meV_per_atom": 0, "magnetic_order": "none"}, "notes_on_the_results": {"notes": ["Aligned by the mean electrostatic potential, HSE06's valence-band top lies 0.28 eV below r²SCAN+rVV10's, and its conduction-band bottom 0.18 eV above r²SCAN+rVV10's, whose gap is 1.02 eV with the supercell's settings. Unless it is said below, a deep level stays put while those edges move, so its depth changes by that edge's shift.", "With r²SCAN+rVV10, VASP also relaxed the states that are stable or nearly so in a larger supercell, of 114 atoms whose images lie 13.8 Å apart, and corrected them likewise. That changed their energies by −0.09 eV at +1, +0.03 eV at 0 and −0.03 eV at −1. The results include those changes, while the structures, the relaxation that follows a capture and any other state's energy are the first cell's. Counting from the valence-band top, the first cell alone gave (+1/0) at 0.61 eV; (0/−1) at 1.42 eV. A still larger cell might move (+1/0) by up to as much again, either way.", "At a charge of +1, it has 3 Mo at 2.21 Å, where S had 3 Mo at 2.40 Å, and lies 0.3 Å off the site. At a charge of 0, with one unpaired electron and 74% of the atoms' spin on one Mo, it has 2 Mo at 2.15 Å, where S had 3 Mo at 2.40 Å, and lies 0.3 Å off the site. At a charge of −1, it has 2 Mo at 2.15 to 2.18 Å, where S had 3 Mo at 2.40 Å, and lies 0.5 Å off the site.", "At a charge of +1 the defect can capture an electron from the conduction-band bottom, which frees 0.74 eV. The atoms then move, by 2.2 amu^½ Å in mass-weighted distance, and give 0.29 eV to phonons, so the emission peaks at 0.45 eV. By the forces that set off that motion, the phonons' mean energy is 28 meV, and so the Huang–Rhys factor is 10. That makes the band 0.21 eV wide at half its height in the cold, and 0.30 eV at 300 K. The two states' parabolas cross 0.18 eV up, which is the classical barrier to capture without light. Any error in HSE06's gap passes into these energies. Stiff modes rule the phonons' mean energy, so the Huang–Rhys factor is a lower bound. In our tests in GaN, this method's emission peaks were 0.15 to 0.9 eV too low.", "The level (0/−1) lies inside r²SCAN's own conduction band, and would leave the gap if it moved with that edge to HSE06's. The level (0/−1) lies so near the conduction-band bottom that the charge −1 may not be stable. Only the nearest neighbours are listed, so longer bonds may be left out.", "The remaining notes are on the crystal's structure and ground state.", "At its size, the gap in r²SCAN+rVV10 is typically 20 to 40% too narrow, by our tests, and can be under half the real one."]}, "run_times": {"this_property": ["Our DFT code, r²SCAN single point, 2 runs (6 atoms): 4 s (98 k-points) and 9 s (432 k-points) on 4 vCPUs (Intel Xeon).", "Our DFT code, r²SCAN single point with band energies, 4 runs (6 atoms): from 7 s (98 k-points, bands at 8 k-points) to 11 s (98 k-points, bands at 79 k-points) on 4 vCPUs (Intel Xeon), summing to 34 s.", "Our DFT code, HSE06 single point with band energies (6 atoms, 243 k-points, bands at 4 k-points): 47 s on 16 vCPUs (Intel Xeon).", "Our DFT code, r²SCAN DFPT Γ-point phonons, permittivity and Born charges with their ground state (6 atoms, 243 k-points, 243-point k-mesh for the density and further k-points of its own for the field's response): 12 s on 16 vCPUs (Intel Xeon).", "pydefect, finite-size charge corrections, 10 runs: 2 to 3 s each on 4 vCPUs, summing to 21 s.", "Its runs, timed or not, include those on the perfect crystal, and any on an element, but not those behind its hull of competing phases."]}}